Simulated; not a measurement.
{"formula": "SnSb2Te4", "space_group": "R-3m", "property": "surface energy and band edges", "of": {"face": "(1 0 -1 4)", "termination": "Te, with Sb at 0.62 Å beneath it as cut"}, "method": {"name": "r²SCAN+rVV10 on a slab, with HSE06 for the band edges that are marked so", "program": "dft", "known_error": "In our tests on ten faces, ionisation energies were on average 0.4 eV off in HSE06 and 0.8 in r²SCAN, and up to 1.1 and 1.7 too low (MgO), and seven faces' affinities 0.3 and 0.4 eV off on average, and up to 0.9 and 1.2; the surface energy is untested."}, "notes": ["Layers, chains or molecules can stay where the learned potential left them, with forces under the limit, so the outer atoms' moves are unsure.", "The cut parts a slightly buckled plane of atoms, and a face that ends in the whole plane can have very different values.", "The cut breaks 6.2 Sb–Te (3.00 to 3.19 Å) and 3.1 Sn–Te (3.13 Å) bonds per nm², for the two new faces together.", "The slab is bare and stoichiometric. A learned potential (PET-OMat) chose its cut and starting positions, from which r²SCAN+rVV10 relaxed it, with its middle held. A reconstruction may have been missed.", "The remaining notes are on the crystal's structure and ground state.", "Without spin–orbit coupling, a narrow gap in r²SCAN+rVV10 of a compound of Sb, Te, Hg or Tl can be too wide as well as too narrow.", "With spin–orbit coupling a gap in r²SCAN+rVV10 is usually too narrow, so it needn't be nearer the real one than the gap without."], "caution": "Some of these results are doubtful; see the notes after them.", "structure": {"cell": {"a": 4.337, "c": 41.917}, "sites": [["Sn", "3a", 0, 0, 0], ["Sb", "6c", 0, 0, 0.4254], ["Te", "6c", 0, 0, 0.1317], ["Te", "6c", 0, 0, 0.2884]], "relaxed_in": "r²SCAN+rVV10", "starting_structure": "a calculated one from the Materials Project", "slab": {"atoms": 42, "thickness_A": 21.2, "surface_cell": {"a": 4.34, "b": 14.84, "gamma": 90.0}}}, "values": {"surface_energy_J_per_m2": 0.39, "ionisation_energy_eV": 4.57, "electron_affinity_eV": 4.23, "ionisation_energy_hse06_eV": 4.63, "electron_affinity_hse06_eV": 4.17, "gap_at_face_eV": 0.34, "tensile_surface_stress_averaged_over_directions_N_per_m": 0.3, "outer_atoms_move_out_from_slab_middle_A": {"Te": -0.09}}, "ground_state": {"method": "r²SCAN+rVV10", "program": "dft", "energy_above_hull_meV_per_atom": 1, "magnetic_order": "none"}, "notes_on_the_results": {"notes": ["The values leave out spin–orbit coupling, which takes the crystal's gap from 0.34 to 0.00 eV, and can move both band edges. If it inverts the bands, the real face may have states that cross the gap.", "Another cut of this face gives 0.37 J/m²."]}, "run_times": {"this_property": ["The learned potential PET-OMat, first guess at the structure, which DFT may not use (7 atoms): 9 s on 4 vCPUs (AMD EPYC).", "The learned potential PET-OMat, screening and relaxations of candidate slabs, 3 runs (at most 128 atoms): from 46 s (1 face) to 1.9 min (15 faces) on 16 vCPUs, summing to 3.8 min.", "r²SCAN+rVV10 relaxation in a fixed cell (7 atoms, 36 k-points, cell with vacuum, 4 steps): 6 s on 4 vCPUs (AMD EPYC 9R45).", "r²SCAN+rVV10 relaxation in a fixed cell, 7 runs (cell with vacuum): from 8 s (14 atoms, 36 k-points, 4 steps) to 2.4 min (84 atoms, 6 k-points, 6 steps) on 16 vCPUs (AMD EPYC), summing to 8.7 min.", "r²SCAN+rVV10 single point, 6 runs: from 7 s (7 atoms, 49 k-points, cell with vacuum) to 24 s (28 atoms, 4 k-points, cell with vacuum) on 4 vCPUs, summing to 84 s.", "r²SCAN+rVV10 single point, 10 runs: from 12 s (28 atoms, 8 k-points, cell with vacuum) to 1.9 min (84 atoms, 8 k-points, cell with vacuum) on 16 vCPUs (AMD EPYC), summing to 6.6 min.", "r²SCAN+rVV10 single point with band energies, 4 runs (cell with vacuum): from 10 s (14 atoms, 49 k-points, bands at 16 k-points) to 4.1 min (84 atoms, 8 k-points, bands at 14 k-points) on 16 vCPUs (AMD EPYC), summing to 6.4 min.", "r²SCAN+rVV10 single point with band energies (7 atoms, 100 k-points, bands at 1 k-point): 8 s on 4 vCPUs (AMD EPYC).", "HSE06 single point with band energies (7 atoms, 100 k-points, bands at 7 k-points): 59 s on 16 vCPUs (Intel Xeon Platinum 8375C).", "HSE06 single point, 3 runs (cell with vacuum): from 26 s (7 atoms, 16 k-points) to 2.7 h (28 atoms, 8 k-points) on 16 vCPUs (AMD EPYC), summing to 3.0 h.", "HSE06 single point (56 atoms, 4 k-points, cell with vacuum): 1.8 h on 32 vCPUs (Intel Xeon).", "Together these used 114 vCPU-hours.", "These runs were for 4 cuts of its faces together."]}}